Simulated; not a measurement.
{"formula": "Zr3CP", "space_group": "Cmcm", "property": "electric field gradients and quadrupole couplings", "method": {"name": "r²SCAN", "program": "dft", "known_error": "In our tests on 74 crystals, 83 quadrupole couplings of various elements lay typically 10% from the measured ones, and within 25% four times in five, though small ones can be far off."}, "notes": ["The gradients are for atoms at rest. Vzz is the tensor's principal value of largest size. A coupling is the size of eQVzz/h, for the isotope's tabulated quadrupole moment Q (Stone, IAEA, INDC(NDS)-0833, 2021). A site's number counts its element's sites in the structure's order."], "caution": "Some of these results are doubtful; see the notes after them.", "values": {"sites": {"Zr1": {"Vzz_1e21_V_per_m2": -12.8, "asymmetry": 0.91, "Vzz_axis": "along c", "isotope": "91Zr", "quadrupole_coupling_size_MHz": 54.6, "highest_NQR_line_MHz": 14.6}, "Zr2": {"Vzz_1e21_V_per_m2": 6.57, "asymmetry": 0.06, "Vzz_axis": "at 89° to its shortest bond (to C)", "isotope": "91Zr", "quadrupole_coupling_size_MHz": 27.9, "highest_NQR_line_MHz": 8.38}, "C": {"Vzz_1e21_V_per_m2": -0.45, "asymmetry": 0.35}, "P": {"Vzz_1e21_V_per_m2": -2.66, "asymmetry": 0.23}}}, "structure": {"cell": {"a": 3.48, "b": 11.048, "c": 8.671}, "sites": [["Zr", "4c", 0, 0.0654, 0.25], ["Zr", "8f", 0, 0.3674, 0.058], ["C", "4a", 0, 0, 0], ["P", "4c", 0, 0.7467, 0.25]], "relaxed_in": "r²SCAN", "starting_structure": "a calculated one, made by putting other elements into a structure from the Materials Project or the Crystallography Open Database and relaxing it with the learned potential PET-OMat"}, "ground_state": {"method": "r²SCAN", "program": "dft", "energy_above_hull_meV_per_atom": 0, "magnetic_order": "none"}, "notes_on_the_results": {"notes": ["At C and P, a coarser mesh of k-points may change the gradient by up to a quarter, or by 0.04 × 10²¹ V/m² where it is small.", "Where the asymmetry is near 1, Vzz's sign and axis say little."]}, "run_times": {"this_property": ["r²SCAN single point with electric field gradients, 2 runs (10 atoms): 11 s (1,080 k-points) and 24 s (2,304 k-points) on 16 vCPUs (AMD EPYC)."]}}